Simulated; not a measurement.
{"formula": "Ba3Au2Bi4", "space_group": "C2/m", "property": "electric field gradients and quadrupole couplings", "method": {"name": "r²SCAN+rVV10", "program": "dft", "known_error": "These runs use's own PAW data, which differ from the ground state's."}, "notes": ["Spin–orbit coupling is left out, which can move the gradients at and beside Au and Bi. In our tests it moved some heavy elements' by next to nothing, and Bi's in Bi₂Se₃ by over half."], "caution": "Some of these results are doubtful; see the notes after them.", "structure": {"cell": {"a": 13.089, "b": 5.012, "c": 9.814, "beta": 103.89}, "sites": [["Ba", "2a", 0, 0, 0], ["Ba", "4i", 0.3429, 0, 0.3301], ["Au", "4i", 0.4059, 0, 0.7241], ["Bi", "4i", 0.0759, 0, 0.3921], ["Bi", "4i", 0.2862, 0, 0.9275]], "relaxed_in": "r²SCAN+rVV10", "starting_structure": "a calculated one from the Alexandria database"}, "values": {"sites": {"Ba1": {"Vzz_1e21_V_per_m2": 5.35, "asymmetry": 0.37, "isotope": "137Ba", "quadrupole_coupling_size_MHz": 30.5, "highest_NQR_line_MHz": 15.6}, "Ba2": {"Vzz_1e21_V_per_m2": -1.69, "asymmetry": 0.62, "isotope": "137Ba", "quadrupole_coupling_size_MHz": 9.66, "highest_NQR_line_MHz": 5.13}, "Au": {"Vzz_1e21_V_per_m2": 25.2, "asymmetry": 0.58, "isotope": "197Au", "quadrupole_coupling_size_MHz": 333, "highest_NQR_line_MHz": 175}, "Bi1": {"Vzz_1e21_V_per_m2": -62.1, "asymmetry": 0.62, "Vzz_axis": "at 82° to its shortest bond (to Au)", "isotope": "209Bi", "quadrupole_coupling_size_MHz": 633, "highest_NQR_line_MHz": 102}, "Bi2": {"Vzz_1e21_V_per_m2": -86.7, "asymmetry": 0.09, "Vzz_axis": "at 88° to its shortest bond (to Au)", "isotope": "209Bi", "quadrupole_coupling_size_MHz": 884, "highest_NQR_line_MHz": 147}}}, "ground_state": {"method": "r²SCAN+rVV10", "program": "dft", "energy_above_hull_meV_per_atom": 93, "magnetic_order": "none"}, "notes_on_the_results": {"notes": ["The gradients are for atoms at rest. Vzz is the tensor's principal value of largest size. A coupling is the size of eQVzz/h, for the isotope's tabulated quadrupole moment Q (Stone, IAEA, INDC(NDS)-0833, 2021, and for Bi arXiv:2503.19488). A site's number counts its element's sites in the structure's order.", "By Löwdin's projections in the DFT code, Bi1's p orbital along the axis of Vzz holds 1.41 electrons, and the two across it 1.12 each on average; Bi2's p orbital along the axis of Vzz holds 1.44 electrons, and the two across it 1.03 each on average. These counts move charge from anions to cations, so they compare only between sites with like neighbours, and to about 0.03 electron. In our tests such counts followed large changes of a gradient, but not always those of about 10%.", "The gradient at Au is less sure than the known error says. Those of linear gold(I) were 11 to 38% too small, and those of square-planar gold(III) up to 1.9 mm/s off, most of all where the measured one is near zero.", "At Ba1, Ba2 and Au, a coarser mesh of k-points may change the gradient by up to a quarter, or by 0.04 × 10²¹ V/m² where it is small."]}, "run_times": {"this_property": ["r²SCAN+rVV10 single point with electric field gradients (9 atoms, 1,280 k-points): 54 s on 16 vCPUs (Intel Xeon).", "r²SCAN+rVV10 single point with electric field gradients on a coarser k-mesh as a check (9 atoms, 675 k-points): 2.2 min on 4 vCPUs (Intel Xeon).", "r²SCAN+rVV10 single point (9 atoms, 300 k-points): 20 s on 16 vCPUs (Intel Xeon).", "Together these used 28 vCPU-minutes."]}}